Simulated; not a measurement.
{"formula": "NaTlUBr6", "space_group": "P-31c", "property": "effective masses", "method": {"name": "r²SCAN+U without spin–orbit coupling or phonons, as the bare bands' conductivity masses, averaged over each edge's carriers at 300 K", "program": "The DFT code and BoltzTraP2 26.3.1", "known_error": "We have no test on magnets or on bands as narrow as its electrons', whose masses depend strongly on the functional and the U, and whose real carriers often hop as small polarons."}, "notes": ["A carrier's mass is the harmonic mean over directions.", "The distance to the next band is the least at one k-point, among the states within 0.1 eV of the edge.", "A density-of-states mass is that of one band with both spins which would hold as many carriers.", "The moments are held in their order, which a real crystal may have lost at 300 K. Another order, even of nearly the same energy, can halve or double a heavy mass.", "These masses can depend strongly on the U, and with the same U two codes differed by a quarter in one of our tests. Real carriers in such a crystal may hop as small polarons, which are left out.", "In reality an actinide's 5f bands are much changed by spin–orbit coupling and by correlation, which are left out, so the figures for any edge that is made of them are only a rough guide.", "The remaining notes are on the crystal's structure and ground state.", "The ground state's moments on uranium are the spins alone, without the orbital moments that spin–orbit coupling brings. The real moments on uranium, and their order, may be quite different, or they may vanish.", "In our tests on UO₂, CeO₂ and CeF₃, the gap in r²SCAN+U was about 1 to 3 eV too narrow (against the measured gaps in Chen and Kaltsoyannis, J. Phys. Chem. C 126, 11426, 2022; Lukens et al., Chemical Science, 2023; and Itoh et al., Journal of Luminescence, 2009).", "With spin–orbit coupling a gap in r²SCAN+U is usually too narrow, so it needn't be nearer the real one than the gap without.", "r²SCAN+U can choose the wrong magnetic order, or give one to a crystal that really has none."], "caution": "Some of these results are doubtful; see the notes after them.", "values": {"electron_mass_mₑ": 23, "electron_masses_by_direction_mₑ": {"in the ab plane": 20, "along c": 29}, "electron_density_of_states_mass_mₑ": 14, "effective_density_of_conduction_states_at_300_K_per_cm3": 1.3e+21, "conduction_bottom_at": "M", "distance_to_the_next_conduction_band_of_its_spin_eV": 0.0, "distance_to_the_conduction_bottom_of_the_other_spin_eV": 1.01, "hole_mass_mₑ": 2.1, "hole_masses_by_direction_mₑ": {"in the ab plane": 1.6, "along c": 5.6}, "hole_density_of_states_mass_mₑ": 1.3, "effective_density_of_valence_states_at_300_K_per_cm3": 3.6e+19, "valence_top_at": "Γ", "distance_to_the_next_valence_band_of_its_spin_eV": 0.0, "distance_to_the_valence_top_of_the_other_spin_eV": 0.37}, "structure": {"cell": {"a": 7.456, "c": 14.088}, "sites": [["Na", "2c", "1/3", "2/3", 0.25], ["Tl", "2b", 0, 0, 0], ["U", "2d", "2/3", "1/3", 0.25], ["Br", "12i", 0.0175, 0.3748, 0.634]], "relaxed_in": "r²SCAN+U (U = 1 eV on uranium)", "starting_structure": "a calculated one from the Alexandria database"}, "ground_state": {"method": "r²SCAN+U", "program": "dft", "energy_above_hull_meV_per_atom": 13, "magnetic_order": "ferromagnetic", "kind_of_order_is_decided_in_this_method": false}, "notes_on_the_results": {"notes": ["The gap of these bands, 1.59 eV, is well under HSE06's, 2.82, so their edges may be other states than the real ones, or have other shapes.", "A check of the slopes at some points suggests that the interpolation makes the electrons about 10% too heavy.", "The remaining notes are on the crystal's structure and ground state.", "The magnetic order is undecided, since the lowest states are too close to rank with confidence. The spins lie 7.5 Å or more apart and hardly couple, so they would be paramagnetic at all but the lowest temperatures.", "The gap depends on the order: in r²SCAN+U and on the same k-points, another state, with opposed spins and no net moment, has a gap that is 0.09 eV wider."]}, "run_times": {"this_property": ["r²SCAN+U single point with band energies, 6 runs (18 atoms, 75 k-points, spin-polarised): from 28 s (bands at 1 k-point) to 7.6 min (bands at 320 k-points) on 16 vCPUs (Intel Xeon), summing to 14 min.", "BoltzTraP2, band interpolation and Boltzmann transport (18 atoms, 9 bands, 84 irreducible k-points): 4 s on 4 vCPUs (AMD EPYC).", "Together these used 3.7 vCPU-hours."]}}